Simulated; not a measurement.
{"formula": "C12H9Br2O4P", "space_group": "Pc", "property": "Bader charges", "method": {"name": "r²SCAN+rVV10, with Bader's analysis of the density", "program": "our DFT code", "known_error": "In our tests on over 100 crystals, our DFT code's and VASP's mean charges of an element differed by 0.01 e in the median, and by about 0.3 e at most, in perchlorates, where our DFT code's match a calculation with all the electrons."}, "notes": ["Sites are numbered by element in the order of the structure's list, and are given only where an element's atoms differ by 0.05 e or more.", "A Bader charge is not an oxidation state: in a salt it's usually smaller, and in an alloy it also counts how the atoms share the space.", "Our own script averages the atoms' charges, and gives any maximum of the density on a bond between two like atoms of a non-metal or metalloid to those atoms.", "The remaining notes are on the crystal's structure and ground state.", "The gap in r²SCAN+rVV10 is typically 20 to 30% too narrow, by our tests."], "structure": {"cell": {"a": 11.548, "b": 4.662, "c": 12.778, "beta": 109.63}, "sites": [["C", "2a", 0, 0.0091, 0], ["C", "2a", 0.0387, 0.1637, 0.0988], ["C", "2a", 0.2897, 0.1006, 0.3839], ["C", "2a", 0.3309, 0.0347, 0.8062], ["C", "2a", 0.3611, 0.3131, 0.4512], ["C", "2a", 0.4419, 0.0447, 0.2945], ["C", "2a", 0.473, 0.3905, 0.4407], ["C", "2a", 0.5133, 0.2578, 0.3619], ["C", "2a", 0.8019, 0.2374, 0.9485], ["C", "2a", 0.8403, 0.3899, 0.0474], ["C", "2a", 0.8818, 0.0449, 0.9251], ["C", "2a", 0.9583, 0.3523, 0.1229], ["H", "2a", 0.0621, 0.1438, 0.4829], ["H", "2a", 0.1302, 0.135, 0.1581], ["H", "2a", 0.2029, 0.0408, 0.3926], ["H", "2a", 0.2759, 0.2042, 0.7551], ["H", "2a", 0.4732, 0.0607, 0.7335], ["H", "2a", 0.6001, 0.321, 0.3536], ["H", "2a", 0.6537, 0.0621, 0.6709], ["H", "2a", 0.7095, 0.2677, 0.8908], ["H", "2a", 0.8512, 0.0766, 0.3484], ["P", "2a", 0.6561, 0.4711, 0.1145], ["O", "2a", 0.5425, 0.3919, 0.0072], ["O", "2a", 0.6201, 0.2756, 0.6716], ["O", "2a", 0.6939, 0.2093, 0.1831], ["O", "2a", 0.7617, 0.4144, 0.5715], ["Br", "2a", 0.006, 0.4508, 0.7604], ["Br", "2a", 0.3055, 0.4989, 0.5571]], "relaxed_in": "r²SCAN+rVV10", "starting_structure": "a measured one from the Crystallography Open Database"}, "values": {"mean_charges_e": {"C": 0.06, "H": 0.15, "P": 3.88, "O": -1.46, "Br": -0.06}, "charges_of_unlike_sites_e": {"C1": -0.03, "C2": 0.01, "C3": 0.02, "C4": -0.03, "C5": -0.08, "C6": -0.01, "C7": 0.48, "C8": 0.0, "C9": 0.0, "C10": 0.48, "C11": -0.02, "C12": -0.07, "H1": 0.06, "H2": 0.08, "H3": 0.08, "H4": 0.06, "H5": 0.09, "H6": 0.09, "H7": 0.7, "H8": 0.08, "H9": 0.1, "O1": -1.41, "O2": -1.5, "O3": -1.52, "O4": -1.41}, "mean_basin_volumes_Å3": {"C": 10.8, "H": 5.9, "P": 2.9, "O": 16.2, "Br": 36.5}}, "ground_state": {"method": "r²SCAN+rVV10", "program": "our DFT code", "energy_above_hull_meV_per_atom": 205, "magnetic_order": "none"}, "notes_on_the_results": {"notes": ["The remaining notes are on the crystal's structure and ground state.", "Its volume ends 5% smaller than in the measured structure from which it began. The calculation leaves out thermal and zero-point expansion."]}, "run_times": {"this_property": ["Our DFT code, r²SCAN+rVV10 single point with Bader charges (56 atoms, 60 k-points): 38 s on 16 vCPUs (Intel Xeon)."]}}